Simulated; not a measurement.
{"material": "amorphous Ge₃₇Te₅₀Se₁₃", "nominal_atomic_percent": {"Ge": 37.0, "Se": 13.0, "Te": 50.0}, "how_its_cells_were_made": "A learned potential (a NEP) cooled 6 melts of about 100 atoms (starting temperature 1200 K) at 0.7 K/ps, under 0.3 GPa, and another, PET-MAD, annealed them. VASP, in r²SCAN+rVV10 without spin, then relaxed each glass's atoms and volume at 0 K. The melts were cooled under a load, which was chosen to bring six trial glasses near their measured densities. So fast a quench leaves more disorder than a real glass has, and the composition may really crystallise or unmix.", "cell": "Number 1 of 6. One cell's values scatter about the glass's.", "atoms_in_the_cell": {"Ge": 37, "Se": 13, "Te": 50}, "structure": {"method": "A learned potential's quench, last relaxed in r²SCAN+rVV10 by our DFT code.", "cubic_cell_side_angstrom": 14.562, "positions_angstrom": {"Ge": [[2.94, 10.19, 10.21], [6.01, 9.26, 13.13], [0.31, 8.01, 7.68], [12.84, 2.53, 2.72], [4.14, 0.8, 6.93], [3.16, 6.93, 4.4], [10.61, 14.29, 9.3], [11.32, 8.55, 6.71], [3.72, 7.53, 12.85], [4.32, 9.41, 6.48], [8.39, 0.12, 6.77], [9.17, 13.14, 13.15], [4.64, 9.86, 2.11], [9.42, 9.69, 12.43], [1.91, 4.22, 13.94], [2.06, 1.19, 3.45], [7.73, 2.63, 0.61], [12.54, 3.77, 11.12], [11.11, 9.05, 1.63], [3.82, 6.53, 1.97], [6.79, 0.52, 10.11], [13.27, 10.76, 8.99], [10.44, 6.06, 4.1], [2.84, 3.31, 4.67], [7.2, 7.56, 7.6], [9.79, 0.46, 3.13], [5.51, 14.03, 3.72], [5.66, 4.91, 13.7], [3.99, 5.12, 7.72], [11.23, 6.63, 13.26], [13.75, 5.48, 5.47], [12.94, 13.77, 5.55], [7.56, 10.52, 5.54], [1.25, 10.39, 13.64], [13.42, 11.43, 2.28], [2.48, 12.48, 1.95], [9.34, 4.17, 2.91]], "Se": [[1.8, 8.47, 11.59], [14.33, 12.03, 4.42], [9.94, 11.68, 11.21], [6.41, 2.56, 13.23], [10.13, 1.47, 7.64], [3.65, 5.04, 12.14], [9.99, 2.46, 4.45], [11.67, 8.89, 12.64], [14.15, 7.98, 5.44], [12.58, 5.55, 3.24], [2.3, 7.42, 0.31], [6.3, 8.26, 5.37], [6.99, 4.09, 2.41]], "Te": [[5.82, 4.26, 9.46], [13.5, 0.44, 9.66], [6.44, 13.56, 12.4], [5.86, 11.21, 11.05], [1.67, 12.26, 11.58], [4.2, 14.36, 9.41], [3.83, 11.15, 14.49], [6.09, 7.78, 1.46], [1.25, 5.15, 3.63], [3.96, 0.16, 1.58], [13.41, 5.62, 14.24], [14.47, 5.41, 11.71], [9.86, 1.14, 11.72], [3.04, 13.64, 5.22], [1.18, 10.53, 7.95], [0.39, 13.9, 7.51], [14.2, 1.82, 4.92], [9.74, 6.99, 0.78], [1.4, 5.75, 8.41], [7.68, 0.2, 1.57], [2.36, 2.73, 7.25], [0.61, 2.15, 1.35], [13.44, 12.01, 11.32], [0.23, 12.81, 0.48], [12.46, 1.57, 12.63], [2.66, 9.63, 3.78], [3.43, 2.21, 10.76], [9.85, 8.63, 3.96], [4.04, 4.01, 1.21], [6.44, 11.53, 3.0], [9.33, 13.09, 4.85], [1.68, 1.65, 13.01], [5.05, 4.77, 5.24], [5.56, 11.79, 7.01], [10.31, 5.17, 11.28], [10.8, 5.77, 6.67], [13.71, 8.87, 1.84], [13.08, 3.06, 8.66], [10.91, 11.71, 1.44], [6.43, 1.81, 6.1], [4.86, 7.73, 8.77], [7.97, 13.0, 8.74], [11.96, 0.06, 1.84], [11.53, 11.82, 7.42], [7.93, 5.01, 7.79], [10.17, 3.53, 0.49], [8.99, 9.39, 8.04], [7.8, 7.84, 11.57], [12.78, 8.16, 9.28], [8.14, 10.64, 14.5]]}}, "density": {"method": "The volume that VASP's r²SCAN+rVV10 gave after the learned potential's quench.", "known_error": "It was about 4% under the measured density in 32 chalcogenide glasses and films.", "g_per_cm3": 5.43}, "thermal_conductivity": {"method": "Calculated by the harmonic theory of Allen and Feldman, in r²SCAN+rVV10 without spin, by our plane-wave PAW DFT code. That relaxed the cell's atoms again at its volume, to 0.003 eV/Å, and found its force constants by perturbation theory, at 300 eV and Γ. They were interpolated to 4×4×4 wavevectors. The long-ranged forces of the Born charges are left out in this cell, where the filled and empty levels at that k-point, which may be a defect's, lie within 0.5 eV, and the levels there are smeared by 0.05 eV. A mode's diffusivity sums its couplings to the others by the heat flux, and we gave that sum's delta function a Gaussian's standard deviation of 0.31 meV, which is four spacings of the lower half of the modes. The modes have Bose–Einstein statistics, and the structure is frozen at every temperature. Anharmonicity, the long free paths of sound waves, any electrons' heat and a film's interfaces are left out.", "known_error": "It usually reads low, and it failed its check on changes. For about 35 chalcogenide glasses and films at room temperature, it gave a median of about 0.75 of the measured value, and 0.6 to 1.15 for eight in ten. Most bulk selenides read about 0.7, as did Ge₂Sb₂Te₅, the best-measured film, while one laboratory's films and two Te-rich glasses mostly read high. It followed the changes among bulk Ge–Ga–Se glasses, but among like tellurides it did worse than assuming none. Other temperatures are unchecked, and many such glasses soften or crystallise below 600 K.", "at_300_k_w_per_m_k": 0.157, "along_x_y_and_z_at_300_k_w_per_m_k": [0.155, 0.173, 0.142], "by_temperature_w_per_m_k": {"100 K": 0.146, "150 K": 0.152, "200 K": 0.155, "250 K": 0.156, "300 K": 0.157, "400 K": 0.157, "500 K": 0.158, "600 K": 0.158}}, "run_times": ["r²SCAN+rVV10 relaxation, perturbation theory and Allen–Feldman sums in our DFT code (100 atoms): 992 s on 16 vCPUs (AMD EPYC)."]}